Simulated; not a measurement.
{"formula": "V4Mn3Ru", "space_group": "Pmmm", "property": "relaxed structure and formation energy", "method": {"name": "r²SCAN", "program": "dft", "known_error": "On magnetic metals in our tests, it missed measured formation enthalpies by 0.08 eV per atom and volumes by 2% on average. Its competing phases and elements may have used any of our builds. Put on one zero, their energies agreed within 0.13 meV per atom in nine of ten, but about one magnetic run in fifty ended in another state."}, "notes": ["A learned potential took the relaxation's first steps, and DFT finished it. No distortion of lower symmetry was looked for, except any that an order of spins or orbitals brings, so the crystal may be unstable against one.", "The hull is built from a list of measured and predicted phases of these elements, in the same method. Most of those were relaxed by a learned potential and then loosely by DFT, which in a few left the potential's cell as it was.", "In our tests the cohesive energies of 22 transition metals missed by 0.4 eV per atom on average, and a compound carries its elements' errors in proportion.", "The states at the Fermi level are averaged over about 0.1 eV.", "A label such as V1 counts that element's sites, in the structure's order.", "The formation energy is relative to bcc V, antiferromagnetic δ-Mn (lower in r²SCAN than its usual form) and hcp Ru.", "Our list of phases has no other structure of this formula, so none was compared.", "r²SCAN can give a metal moments that are too large, or that the real one lacks, and can choose the wrong order.", "r²SCAN's large moments on V made several metals' volumes over 5% too large in our tests."], "structure": {"cell": {"a": 2.998, "b": 4.225, "c": 8.477}, "sites": [["V", "1a", 0, 0, 0], ["V", "1c", 0, 0, 0.5], ["V", "2r", 0, 0.5, 0.2496], ["Mn", "1f", 0.5, 0.5, 0], ["Mn", "2s", 0.5, 0, 0.2483], ["Ru", "1h", 0.5, 0.5, 0.5]], "relaxed_in": "r²SCAN", "before_relaxation": {"source": "a calculated one from the Alexandria database", "space_group": "Pmmm", "cell": {"a": 2.913, "b": 4.135, "c": 8.194}, "sites": [["V", "1a", 0, 0, 0], ["V", "1c", 0, 0, 0.5], ["V", "2r", 0, 0.5, 0.2386], ["Mn", "1f", 0.5, 0.5, 0], ["Mn", "2s", 0.5, 0, 0.248], ["Ru", "1h", 0.5, 0.5, 0.5]]}}, "values": {"formation_energy_eV_per_atom": -0.254, "energy_above_hull_meV_per_atom": 8, "cohesive_energy_eV_per_atom": 4.59, "band_gap_eV": 0.0, "states_at_fermi_level_per_eV_per_atom": 0.53, "unenhanced_sommerfeld_coefficient_mJ_per_K2_per_mol_of_atoms": 1.25, "density_g_per_cm3": 7.26, "volume_Å3_per_atom": 13.42, "magnetic_order": "ferrimagnetic", "kind_of_order_is_decided_in_this_method": true, "net_moment_μB_per_formula_unit": 0.42, "dimensions_of_bonding": 3, "is_polar": false, "nearest_neighbours_Å": {"V–Mn": 2.58, "V–Ru": 2.59}, "neighbours": {"V1": "8 Mn (4 at 2.58 and 4 at 2.59 Å) and 6 V (4 at 2.99 and 2 at 3.00 Å)", "V2": "4 Ru at 2.59 Å, 4 Mn at 2.61 Å and 6 V at 3.00 Å", "V3": "6 Mn at 2.59 Å, 2 Ru at 2.60 Å and 6 V (2 at 2.99 and 4 at 3.00 Å)", "Mn1": "8 V at 2.59 Å and 6 Mn (4 at 2.98 and 2 at 3.00 Å)", "Mn2": "8 V (2 at 2.58, 4 at 2.59 and 2 at 2.61 Å), 4 Mn (2 at 2.98 and 2 at 3.00 Å) and 2 Ru at 3.00 Å", "Ru": "8 V (4 at 2.59 and 4 at 2.60 Å), 2 Ru at 3.00 Å and 4 Mn at 3.00 Å"}, "lowest_mixture_of_other_formulas": [{"formula": "VMn", "space_group": "Pm-3m", "share_of_atoms": 0.7, "formation_energy_eV_per_atom": -0.224, "structure_is_from": "the Materials Project"}, {"formula": "V2Ru", "space_group": "I4/mmm", "share_of_atoms": 0.15, "formation_energy_eV_per_atom": -0.374, "structure_is_from": "OQMD"}, {"formula": "V2MnRu3", "space_group": "P4/mmm", "share_of_atoms": 0.15, "formation_energy_eV_per_atom": -0.332, "structure_is_from": "OQMD"}], "energy_above_that_mixture_meV_per_atom": 8}, "run_times": {"relaxation_and_ground_state": ["The learned potential PET-OMat, first guess at the structure, which DFT may not use (8 atoms): 10 s on 4 vCPUs (AMD EPYC).", "r²SCAN single point, 4 runs (8 atoms, spin-polarised): from 28 s (96 k-points) to 3.3 min (288 k-points, light settings) on 4 vCPUs, summing to 9.3 min.", "r²SCAN single point, 3 runs (16 atoms, 144 k-points, spin-polarised, light settings): 4.9 to 8.3 min each on 16 vCPUs (Intel Xeon), summing to 20 min.", "r²SCAN relaxation, 5 runs: from 8 s (8 atoms, 378 k-points, 6 steps) to 92 s (16 atoms, 216 k-points, spin-polarised, 8 steps) on 16 vCPUs, summing to 2.8 min.", "r²SCAN single point, 40 runs (8 atoms): from 8 s (288 k-points, light settings) to 55 s (288 k-points, spin-polarised, light settings) on 4 vCPUs, summing to 14 min.", "r²SCAN single point, 14 runs (spin-polarised): from 8 s to 19 s (both of those: 16 atoms, 144 k-points, light settings) on 16 vCPUs, summing to 3.5 min.", "r²SCAN single point with band energies (8 atoms, 840 k-points, bands at 353 k-points, spin-polarised): 32 s on 16 vCPUs (Intel Xeon).", "Together these used 8.6 vCPU-hours."]}}